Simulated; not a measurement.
{"formula": "Cu2MgSiS4", "space_group": "Pmn2_1", "property": "barrier to an ion's migration", "of": {"ion": "Cu", "charge": 1, "mechanism": "vacancy", "path": "the easiest"}, "method": {"name": "r²SCAN in a supercell, on paths from nudged elastic bands in the learned potential PET-MAD", "program": "The DFT code, with UPET 0.3.1 and ASE 3.30 for the paths"}, "notes": ["The barrier is the least energy, above the lowest form of one isolated vacancy, at which the hops that were found join into an endless path. The energy to make the vacancy, its binding to other defects, and zero-point motion are left out.", "The supercell has 64 atoms and repeats every 11.7 Å, with the crystal's lattice held. The vacancy is made by removing Cu⁺, against a uniform background charge, so no polaron goes with it.", "The potential's own figures, the neighbours at the saddle and the size corrections come from structures that the learned potential PET-MAD relaxed and DFT didn't. The potential was trained on r²SCAN, and has no notion of charge.", "Each energy has its own size correction, for the strain between the defect and its periodic copies, which the potential finds in a cell of 256 atoms.", "The search follows a limited number of forms and hops, and can miss a lower path.", "Fixed settings of the search for hops, unless a run says otherwise: BFGS relaxes the defect's forms to 0.015 eV/Å or for 150 steps, whichever comes first. Each hop is first relaxed halfway along, in up to 5 of the roomiest ways past the atoms in between. Only hops that may bear on a barrier, and a few more, get a band, by one of those ways. Another way gets one only if its middle lies below that band's top, so a lower way can be missed. A band starts with 5 to 9 images between its ends, and has springs of 1 eV/Å² and the improved tangent. FIRE moves it to 0.3 eV/Å or for 25 steps, and then, with its top image climbing and looser limits for the others, to 0.04 eV/Å or for 80 steps. A band that passes a resting place is split there. A top image that hasn't settled is then moved on its own, by BFGS. A hop is given up if its ends relax to other places, if over 0.12 eV/Å is left on its top image, or if an atom jumps over 2.2 Å between images. In a larger cell BFGS relaxes each form and saddle to 0.01 eV/Å or for 110 steps, with a saddle kept from moving along its band. Any band still running 120 minutes into the search is stopped, and so is any relaxation at 180 minutes.", "Fixed settings of DFT's correction of a hop: it takes up to 10 quasi-Newton steps, which start from the potential's force constants and move no atom over 0.2 Å. They end once the next is predicted to change the energy by under 0.02 eV, or 0.06 after the last that is allowed, and that change is added. A saddle whose first forces reach 0.15 eV/Å (rms) is also tested by a step off it, if any step is left.", "The remaining notes are on the crystal's structure and ground state.", "r²SCAN puts Cu's and Ag's filled d levels too high, so such a compound's gap is typically 0.6 to 1.1 eV too narrow, and can close."], "structure": {"cell": {"a": 7.543, "b": 6.406, "c": 6.17}, "sites": [["Cu", "4b", 0.2479, 0.1766, 0], ["Mg", "2a", 0, 0.3439, 0.4897], ["Si", "2a", 0, 0.678, 0.9919], ["S", "2a", 0, 0.3587, 0.889], ["S", "2a", 0, 0.6953, 0.3389], ["S", "4b", 0.2284, 0.8379, 0.8691]], "relaxed_in": "r²SCAN", "starting_structure": "a measured one from the Crystallography Open Database"}, "values": {"barrier_eV": 0.85, "path_crosses_the_crystal": "along c", "hops_calculated_in_DFT": [{"between": "two Cu sites", "length_Å": 3.83, "saddle_above_the_lowest_form_eV": 0.85}, {"between": "two Cu sites", "length_Å": 3.74, "direction": "along a", "saddle_above_the_lowest_form_eV": 0.98}, {"between": "two Cu sites", "length_Å": 3.8, "direction": "along a", "saddle_above_the_lowest_form_eV": 1.0}], "neighbours_of_the_moving_ion": {"at_the_limiting_saddle": "2 S at 2.12 to 2.18 Å, 1 more S at 2.51 Å and 1 Si at 2.83 Å", "nearest_other_atom_there": "Mg at 3.09 Å", "nearest_S_there_had_they_not_moved": "1.83 to 1.99 Å", "nearest_S_when_it_is_on_its_lattice_site": "4 at 2.29 to 2.32 Å"}, "size_correction_in_the_barrier_eV": -0.02, "by_the_learned_potential_alone": {"barrier_eV": 0.8, "energies_along_the_limiting_hop_without_size_correction_eV": [0.0, 0.16, 0.38, 0.57, 0.76, 0.82, 0.59, 0.17, 0.0], "limiting_hop_bows_by_Å": 0.7}}, "ground_state": {"method": "r²SCAN", "program": "dft", "energy_above_hull_meV_per_atom": 2, "magnetic_order": "none"}, "notes_on_the_results": {"notes": ["For the lowest vacancy, the limiting saddle and the other saddles, DFT's energy is that of a structure which the potential relaxed and DFT didn't, since DFT's forces on it were already small.", "On the potential's vacancy and saddle, r²SCAN found forces of 0.04 eV/Å (rms), for which the change from relaxing, under 0.02 eV, was only estimated.", "Of 7 candidate hops, the potential has a finished band for each. With no correction for the cell's size, it has the limiting hop's top at 0.82 eV. The lowest hops that this calculation left to the potential are one of 5.17 Å, with its top at 1.31 eV; one of 5.37 Å, at 1.47 eV; another of 5.37 Å, at 1.56 eV.", "By the potential alone, on structures that it relaxed and with its size corrections, joining hops into one network in the ac plane takes 0.12 eV more than its own easiest path.", "Joining hops into one network in all three directions takes 1.34 eV, by a calculation that rests partly on structures which only the potential relaxed.", "In the supercell the potential has 0.82 eV for the saddle that limits its own easiest path, and on the same structures, with no atom moved, a second potential, PET-OMat, has 0.82 eV."]}, "run_times": {"this_property": ["The learned potential PET-MAD, relaxations and nudged elastic bands for a vacancy's hops, then single points of the smaller cell in PET-OMat (63 atoms, at least 7 paths, minima and saddles relaxed again with 255 atoms): 3.6 min on 16 vCPUs (AMD EPYC).", "The learned potential PET-MAD, finite-difference Hessian to precondition DFT's steps, 4 runs (63 atoms): 46 to 53 s each on 4 vCPUs (Intel Xeon), summing to 3.3 min.", "r²SCAN single point, 4 runs (63 atoms, 1 k-point, charged cell): 26 to 29 s each on 4 vCPUs (AMD EPYC), summing to 1.8 min.", "Together these used 79 vCPU-minutes."]}}